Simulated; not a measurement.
{"formula": "Sn3N4", "space_group": "Fd-3m", "property": "relaxed structure and ground state", "method": {"name": "PBE", "program": "VASP 6.6.1", "in_general": "The crystal is relaxed with density functional theory in VASP, a plane-wave PAW code, using PBE, a GGA functional, with spin. DFT starts from a learned potential's guess (PET-MAD or PET-OMat) where that lies near the starting structure, and from the starting structure too where the guess goes far. A few collinear magnetic orders are tried wherever a moment survives, and the relaxation keeps the starting symmetry unless such an order lowers it. All this is at 0 K, for perfectly ordered crystals, without zero-point energy, spin–orbit coupling, a Hubbard U or long-range dispersion forces. VASP gives the energies, forces and stresses, and our own optimiser moves the atoms and the cell, with the stress corrected for the finite cutoff."}, "values": {"volume_Å3_per_atom": 13.62, "density_g_per_cm3": 7.18, "formation_energy_eV_per_atom": 0.249, "band_gap_eV": 0.22, "least_direct_gap_eV": 0.22, "magnetic_order": "none"}, "structure": {"origin_choice": 2, "cell": {"a": 9.136}, "sites": [["Sn", "8a", 0.125, 0.125, 0.125], ["Sn", "16d", 0.5, 0.5, 0.5], ["N", "32e", 0.2591, 0.2591, 0.2591]], "relaxed_in": "PBE", "starting_structure": "a calculated one from the Materials Project", "before_relaxation": {"space_group": "Fd-3m", "origin_choice": 2, "cell": {"a": 9.048}, "sites": [["Sn", "8a", 0.125, 0.125, 0.125], ["Sn", "16d", 0.5, 0.5, 0.5], ["N", "32e", 0.259, 0.259, 0.259]]}}, "notes_on_the_results": {"notes": ["Relaxed Sn₃N₄: space group Fd-3m, 14 atoms in the primitive cell, 13.62 Å³ per atom, 7.18 g/cm³", "Neighbours: Sn1 has 4 N at 2.12 Å [SnN₄ tetrahedron]. Sn2 has 6 N at 2.20 Å [SnN₆ octahedron, angles 86 to 94°]. N has 4 Sn (1 at 2.12 and 3 at 2.20 Å). The shortest Sn–Sn distance is 3.23 Å.", "Formation energy: 0.249 eV per atom, from grey Sn (space group Fd-3m) and N₂ molecules.", "Magnetism: no moments survive from a start with parallel spins.", "Band gap (PBE): 0.22 eV, direct, at Γ."]}, "run_times": {"this_calculation": ["VASP, PBE single point, 2 runs (14 atoms): 49 s (5×5×5 k-mesh) and 50 s (3×3×3 k-mesh, spin-polarised, light settings) on 16 vCPUs.", "The learned potential PET-OMat, finite-difference Hessian to precondition DFT's relaxation (14 atoms): 13 s on 4 vCPUs (AMD EPYC).", "VASP, PBE relaxation (14 atoms, 4×4×4 k-mesh, 3 steps): 73 s on 16 vCPUs (AMD EPYC).", "VASP, PBE single point with band energies (14 atoms, 5×5×5 k-mesh, bands at 49 k-points): 2.2 min on 16 vCPUs (AMD EPYC).", "Together these used 82 vCPU-minutes."]}}